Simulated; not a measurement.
{"title": "On bare bixbyite Y₂O₃(111), BCl₃ converts the oxide: one Y atom leaves with Cl ligands, and the rest of the reagent stays", "sort": "conversion", "process": "A model of a step in thermal atomic layer etching. Materials and reagents are varied systematically, so this pair needn't be a known or workable etch.", "surface": "bare bixbyite Y₂O₃(111). The reacting atom is one of the top Y atoms, chosen for its low coordination. It starts with 5 O as neighbours.", "notation": "Each energy is that of its equation's right side less the left, so it's negative where energy is released. What isn't in square brackets is a gas.", "series": [{"series": "On oxides, BCl₃ converts the oxide: a metal atom leaves with Cl ligands, and the rest of the reagent stays", "what_changes": "the surface", "here": "bare bixbyite Y₂O₃(111)"}, {"series": "On the (111) face of a bixbyite oxide, BCl₃ converts the oxide: a metal atom leaves with Cl ligands, and the rest of the reagent stays", "what_changes": "the compound", "here": "Y₂O₃"}, {"series": "On bare bixbyite Y₂O₃(111), a reagent converts the oxide: one Y atom leaves with Cl ligands, and the rest of the reagent stays", "what_changes": "the reagent", "here": "BCl₃"}, {"series": "On bare bixbyite Y₂O₃(111), MCl₃ converts the oxide: one Y atom leaves with Cl ligands, and the rest of the reagent stays", "what_changes": "the central atom M", "here": "B"}], "method": {"slab": "The slab was cut from the bulk crystal, with 3 trilayers, of which the lowest is held. Its back is bare and relaxed. For this record DFT relaxed all but the 40 held atoms of the slab's 120 (Y₄₈O₇₂), in a periodic cell of 14.97 by 14.97 Å at 120° (1.94 nm²) that is 27.5 Å high.", "dft": "Plane-wave PAW DFT in our DFT code, with a cutoff of 570 eV (around which the plane waves fade out), the Γ point alone, Gaussian smearing of 0.02 eV and a dipole correction. Each gas is one molecule in a box, at the same cutoff. Structures were converged on r²SCAN+rVV10's own forces, to 0.03 eV/Å unless a doubt says otherwise, by our optimiser, in which a learned potential only chooses the next point. Each energy is then a single point with a search for lower electronic states, magnetic ones included. The values in HSE06-D3(BJ), rev-vdW-DF2, RPBE and ωB97M-V are such single points on r²SCAN+rVV10's structures, and not those methods' own minima or saddles. RPBE has no dispersion term, so can put a state that dispersion binds, as it does a large adsorbed molecule, far too high.", "search": "Each changed surface was searched with the potential PET-MAD-S 1.6, learned from r²SCAN without spin, with D3(BJ) added, in 576 relaxations from random starts, short hot dynamics, ligands placed anew and hops of anions. Only forms in which every ligand is whole and bonded to some metal atom or the new centre, and no other metal atom has moved by over 1.6 Å, were counted. Those counts include a deeper search, from new starts and with more moves of anions, for the surface with 1 B in place of its Y atom. Molecules' shapes and spins were searched with the learned potential OrbMol-v2. DFT relaxed the lowest one or few of each, and its own lowest is given. A lower form may exist."}, "known_errors": ["This sort of step hasn't been checked against measurements on surfaces.", "A search with twice the effort and another seed led DFT to a form of one of the changed surfaces over 0.1 eV lower in 11 of 46 repeated cases (by up to 1.33 eV). Those repeats were made without any deeper search. On halides, slabs with 1.5 to 2.1 times the atoms changed 12 cases' energies by 0.076 eV on average (2.1% of their mean size), and by at most 0.22. VASP, on the same structures and where it found the same total moments, changed 26 cases' energies by 0.035 eV on average (1.3% of their mean size), and by at most 0.18. A finer k-mesh changed 24 cases' energies by 0.007 eV on average (0.2% of their mean size), and by at most 0.08.", "With two or more ligands on the atom, one search alone can miss a far lower form. ", "Molecules and crystals passed our check of the changes between like cases, against measured or tabulated enthalpies, which include the vibrations that these energies lack. r²SCAN+rVV10's mean errors, with their shares of the enthalpies' mean size, were 0.17 eV (5%) for 19 sublimations of halides, 0.10 eV (9%) for 13 gaseous dimers and adducts, 0.31 eV (33%) for 9 gas reactions that each exchange two to four F for Cl (half of it from InF₃ alone) and 0.33 eV (35%) for 4 reactions that form gaseous acetylacetonates. In the first two groups its values mostly lie above the enthalpies. On r²SCAN+rVV10's structures the four shares were 4, 8, 50 and 52% in HSE06-D3(BJ); 11, 10, 39 and 46% in rev-vdW-DF2; 43, 42, 41 and 53% in RPBE; 4, 5, 35 and 24% in ωB97M-V.", "Energies are electronic ones, extrapolated to no smearing, with no zero-point, thermal or entropy terms and no spin–orbit coupling. They hold for this slab and coverage, and the slab's size wasn't varied for this case.", "These are differences between minima. No barrier was calculated, nor any decomposition of the ligands, and each gas is the one written molecule, though some would condense or form larger ones.", "A conversion counts from the free reagent and the bare surface, so it includes the binding of all that stays. The merely adsorbed reagent may lie far lower, so a negative value doesn't show that the oxide is etched."], "values": [{"quantity": "energy of the conversion", "definition": "[the starting surface] + BCl₃ → [the surface with 1 B in place of its Y atom] + YCl₃", "eV": {"r²SCAN+rVV10": 0.8, "HSE06-D3(BJ)": 0.94, "rev-vdW-DF2": 0.85, "RPBE": 0.38, "ωB97M-V": 0.87}, "agreement": "The 4 methods with dispersion agree on the sign, and span 0.14 eV, or 17% of r²SCAN+rVV10's value. RPBE, without dispersion, has the same sign as r²SCAN+rVV10."}], "notes": ["In the converted surface, 2 of the surface's own O have changed site. That state's energy includes this, on which the methods can differ much."], "states": {"about": "All of these are r²SCAN+rVV10's, unless a key names another method. An atom's number is its place in the cell, and a bonded neighbour is any atom within about 1.3 times the sum of the covalent radii. A slab's gap and edges are those of the whole thin slab at its k-points, surface states and underside included, so they aren't the material's own. Where a molecule has no bound empty level, its LUMO is a state of its box. The dipole is the whole cell's, and is positive where its positive end is on top. Numbers differ from state to state. Positions are those of the reacting atom, its ligands and their bonded neighbours, or of the atoms around a vacancy, with the vacuum along +z.", "each": [{"state": "the starting surface", "formula": "Y₄₈O₇₂", "bonded_neighbours_Å": {"Y106": "O115 2.18, O80 2.20, O111 2.24, O109 2.24, O88 2.40"}, "bonds_that_tie_it_to_the_surface_Å": {"Y106": [2.18, 2.2, 2.24, 2.24, 2.4]}, "bader_charges_e": {"Y106": 2.19}, "gap_eV": {"r²SCAN+rVV10": 3.51, "HSE06-D3(BJ)": 4.38}, "band_edges_from_the_vacuum_eV": {"r²SCAN+rVV10": {"highest_filled": -5.7, "lowest_empty": -2.19}, "HSE06-D3(BJ)": {"highest_filled": -6.37, "lowest_empty": -1.99}}, "dipole_e_Å": 0.0, "positions_Å": "O80 9.28 3.36 11.06; O88 9.46 0.75 12.39; Y106 9.36 3.00 13.22; O109 7.29 2.23 13.59; O111 9.39 5.20 13.59; O115 11.37 2.33 13.72"}, {"state": "BCl₃", "formula": "BCl₃", "bonded_neighbours_Å": {"B1": "Cl4 1.74, Cl3 1.74, Cl2 1.74"}, "bader_charges_e": {"B1": 2.12, "Cl4": -0.71}}, {"state": "the surface with 1 B in place of its Y atom", "formula": "Y₄₇BO₇₂", "other_starts_relaxed_by_dft_lie_higher_by_eV": [0.06, 0.12, 0.12], "bonded_neighbours_Å": {"B120": "O111 1.36, O110 1.38, O80 1.40"}, "bonds_that_tie_it_to_the_surface_Å": {"B120": [1.36, 1.38, 1.4]}, "bader_charges_e": {"B120": 2.4}, "gap_eV": {"r²SCAN+rVV10": 3.45, "HSE06-D3(BJ)": 4.3}, "band_edges_from_the_vacuum_eV": {"r²SCAN+rVV10": {"highest_filled": -5.61, "lowest_empty": -2.16}, "HSE06-D3(BJ)": {"highest_filled": -6.26, "lowest_empty": -1.96}}, "dipole_e_Å": 0.01, "positions_Å": "O80 9.40 3.54 11.23; O110 9.56 4.97 13.20; O111 7.58 3.81 12.71; B120 8.90 4.04 12.45"}, {"state": "YCl₃", "formula": "YCl₃", "bonded_neighbours_Å": {"Y1": "Cl3 2.44, Cl4 2.44, Cl2 2.44"}, "bader_charges_e": {"Y1": 2.15, "Cl2": -0.72, "Cl3": -0.72, "Cl4": -0.72}, "homo_lumo_gap_eV": {"r²SCAN+rVV10": 4.84, "HSE06-D3(BJ)": 5.5}, "positions_Å": "Y1 7.62 8.11 7.67; Cl2 9.96 8.35 7.01; Cl3 6.05 7.00 6.18; Cl4 6.86 9.00 9.81"}]}, "run_times": ["r²SCAN+rVV10 relaxation in our DFT code, with the learned potential PET-MAD choosing the steps, 5 runs (120 atoms): 65 to 148 s each on 16 vCPUs (AMD EPYC, Intel Xeon).", "r²SCAN+rVV10 single point in our DFT code, with a search for lower electronic states, 5 runs (120 atoms): 198 to 595 s each on 16 vCPUs (AMD EPYC, Intel Xeon).", "search for low forms with the learned potential PET-MAD and D3(BJ), 4 runs (120 to 122 atoms): 1,667 to 5,204 s each on 16 vCPUs (AMD EPYC).", "search for low forms with the learned potential PET-MAD and D3(BJ) (120 atoms): 2,345 s on 32 vCPUs (AMD EPYC).", "rev-vdW-DF2 single point in our DFT code, with a search for lower electronic states, 2 runs (120 atoms): 75 to 151 s each on 16 vCPUs (AMD EPYC, Intel Xeon).", "RPBE single point in our DFT code, with a search for lower electronic states, 2 runs (120 atoms): 60 to 64 s each on 16 vCPUs (AMD EPYC).", "HSE06-D3(BJ) single point in our DFT code, with a search for lower electronic states (120 atoms): 18 s on one H200.", "ωB97M-V single point in our DFT code, with a search for lower electronic states (120 atoms): 44 s on one H200.", "search for a molecule's low forms with the learned potential OrbMol-v2, 2 runs (4 atoms): 10 to 20 s each on 8 vCPUs (AMD EPYC).", "r²SCAN+rVV10 relaxation of a molecule in our DFT code, with the learned potential OrbMol-v2 choosing the steps, 2 runs (4 atoms): 14 to 17 s each on 16 vCPUs (AMD EPYC).", "r²SCAN+rVV10 single point of a molecule in our DFT code, with a search for lower electronic states, 2 runs (4 atoms): 34 to 63 s each on 8 vCPUs (AMD EPYC, Intel Xeon).", "rev-vdW-DF2 single point of a molecule in our DFT code, with a search for lower electronic states, 2 runs (4 atoms): 20 to 49 s each on 8 vCPUs (AMD EPYC).", "RPBE single point of a molecule in our DFT code, with a search for lower electronic states, 2 runs (4 atoms): 13 to 15 s each on 8 vCPUs (AMD EPYC, Intel Xeon).", "HSE06-D3(BJ) single point of a molecule in our DFT code, with a search for lower electronic states, 2 runs (4 atoms): 23 to 29 s each on 8 vCPUs (AMD EPYC, Intel Xeon).", "ωB97M-V single point of a molecule in our DFT code, with a search for lower electronic states, 2 runs (4 atoms): 93 to 134 s each on 8 vCPUs (AMD EPYC).", "HSE06-D3(BJ) single point in our DFT code, with a search for lower electronic states (120 atoms): 955 s on 16 vCPUs (Intel Xeon).", "ωB97M-V single point in our DFT code, with a search for lower electronic states (120 atoms): 2,458 s on 16 vCPUs (AMD EPYC)."]}